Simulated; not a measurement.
{"fragment": "CH2CCC", "formula": "C4H2", "face": "Ru(0001)", "about": "Part of a network of reactions for the thermal atomic layer deposition of Ru on itself. The slab was cut from the crystal at rev-vdW-DF2's lattice (a = 2.711, c = 4.276 Å), and is 6.4 Å thick, with its lowest 50% of atoms held. In rev-vdW-DF2's tests of this slab with Cl, CO and an adatom, a finer k-mesh than the energies' moved an energy of adsorption by up to 0.01 eV (0.5%), a wider cell (where the site was the same) by 0.01 eV (0.6%), and more held layers by 0.07 eV (3.3%), where the percentages are of those energies' mean size.", "method": "Plane-wave PAW DFT. rev-vdW-DF2 made the structures and vibrations, from starts that learned potentials proposed, and r²SCAN+rVV10, optB88-vdW and RPBE are single points on those structures. optB88-vdW is close kin to rev-vdW-DF2, so their agreement shows little, and RPBE has no dispersion, so it binds large fragments too weakly. A star marks what is adsorbed. Each fragment is alone in its cell on a clean face, where a film that grows is crowded and rough. Energies are electronic, with no zero-point energy unless they say so. The slab is Ru64, with its lowest 32 atoms held, in a cell of 1.02 nm² by 25 Å, with a dipole correction. Its k-mesh is 2×2 shifted for structures and 3×3 shifted for energies, which are extrapolated from a Gaussian smearing of 0.2 eV. Each energy had a search for lower electronic states. rev-vdW-DF2's also tested for a magnet, and the other methods have spin only where it found one. Free molecules and solids were relaxed in rev-vdW-DF2 too, in cells and meshes of their own, and each method has one cutoff for them and the slab. Atoms count as bonded within 1.22 times the sum of their covalent radii plus 0.1 Å, and hollows of different stacking aren't told apart. Wavenumbers are with the slab held still, so by the reduced mass the stretch of a bond to one of its atoms is too low, by up to about half where that atom is much the lighter.", "search": "The learned potential PET-MAD relaxed 56 starts, which were made by docking it at random sites. It then tried 32 changes to the lowest. Another learned potential relaxed 96 more starts. DFT relaxed 5 of the proposed structures.", "known_errors": ["Against 9 binding energies of H, O and small molecules on Ru, Rh and Ir, derived from measurements, the mean absolute error was 0.33 eV (29% of the mean size) in rev-vdW-DF2, 0.49 (43%) in r²SCAN+rVV10, 0.33 (29%) in optB88-vdW and 0.29 (25%) in RPBE. In rev-vdW-DF2, all of them were too strong. RPBE's error is mostly that of NH₃ and two alkanes, which it binds too weakly or not at all. In rev-vdW-DF2, 7 differences between them of over 0.2 eV (0.61 on average) were 25% off, and 100% had the right sign. So rev-vdW-DF2 missed our pass mark (0.2 eV and 25%, with differences under 50% off and 85% right in sign). Trends between faces are barely tested. No measured case had a halogen, a precursor or a large ligand, or was on Mo or a compound.", "A random 75 early fragments were searched again, about three times as hard and from another seed. In rev-vdW-DF2 that found a state over 0.1 eV lower (3% of a mean formation energy) in 6 of them, by at most 0.8 eV. The larger ones among them had had about 50 to 65 starts on PET-MAD, where later ones have 112."], "first_starts_that_became_something_else_on_PET-MAD": {"CCH2CC*": 1}, "formation_energy_eV": {"reaction": "4 CH4(g) → CH2CCC* + 7 H2(g)", "rev-vdW-DF2": 4.48, "r²SCAN+rVV10": 4.91, "optB88-vdW": 4.62, "RPBE": 5.89, "range": "1.41 eV, 28% of their mean size (0.43 eV without RPBE)", "signs": "agree"}, "in_rev-vdW-DF2": {"bonded": "C to 3 Ru (×2); C to 2 Ru; C to 1 Ru", "bonds_to_the_slab_Å": {"C1–Ru(s)": [2.0, 2.09, 2.19], "C2–Ru(s)": [2.13, 2.51], "C3–Ru(s)": [2.07, 2.37, 2.5], "C4–Ru(s)": [2.21]}, "own_bonds_Å": {"C1–C2": 1.35, "C2–C3": 1.38, "C3–C4": 1.44, "C4–H5": 1.1, "C4–H6": 1.09}, "bader_charge_e": -0.91, "bader_charges_e": {"C1": -0.36, "C2": -0.35, "C3": -0.18, "C4": -0.11, "H5": 0.04, "H6": 0.05}, "work_function_eV": {"clean": 5.3, "with_it": 5.06}, "d_band_centre_of_the_bonded_atoms_when_clean_eV": -1.46, "largest_move_of_a_slab_atom_Å": 0.11, "wavenumbers_cm-1": "162 196 235 314 348 399 431 459 513 618 834 884 1020 1234 1396 1555 2975 3055", "poses_and_their_eV_above_it_on_the_structures_mesh": [["C to 3 Ru (×2); C to 2 Ru; C to 1 Ru", 0.0], ["C to 3 Ru (×2); C to 2 Ru; C to 1 Ru", 0.02], ["C to 3 Ru (×2); C to 2 Ru; C to 1 Ru", 0.2], ["C to 3 Ru; C to 2 Ru (×2); C to 1 Ru", 0.34], ["C to 3 Ru (×2); C to 1 Ru", 0.51]], "structure_Å": "C1 0.00 0.00 1.37; C2 0.84 0.96 1.80; C3 1.60 2.11 1.69; C4 1.54 3.45 2.21; H5 0.67 3.71 2.83; H6 2.48 3.88 2.57; Ru(s) -1.37 -0.73 0.10; Ru(s) 1.45 -0.75 0.07; Ru(s) 0.00 1.70 -0.01; Ru(s) 2.79 1.64 0.06; Ru(s) 1.39 4.01 0.08"}, "run_times": ["a search for a fragment's poses with the learned potential PET-MAD (70 atoms): 179 s on 16 vCPUs (AMD EPYC).", "relaxations with a learned potential, and not DFT (70 atoms): 18 s on one shared H100.", "rev-vdW-DF2 relaxation of a slab, 6 runs (64 to 70 atoms): 29 to 83 s each on 16 vCPUs (AMD EPYC).", "rev-vdW-DF2 single point on a slab, with a search for lower electronic states, 3 runs (64 to 70 atoms): 18 to 319 s each on 16 vCPUs (AMD EPYC).", "r²SCAN+rVV10 single point on a slab, with a search for lower electronic states, 2 runs (64 to 70 atoms): 115 to 145 s each on 16 vCPUs (AMD EPYC).", "optB88-vdW single point on a slab, with a search for lower electronic states, 2 runs (64 to 70 atoms): 35 to 50 s each on 16 vCPUs (AMD EPYC).", "RPBE single point on a slab, with a search for lower electronic states, 2 runs (64 to 70 atoms): 31 to 39 s each on 16 vCPUs (AMD EPYC).", "rev-vdW-DF2 force constants of an adsorbate by finite differences in the DFT code (70 atoms): 564 s on 16 vCPUs (AMD EPYC)."]}